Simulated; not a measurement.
{"formula": "CaSiN2", "space_group": "Pbca", "property": "surface energy and band edges", "of": {"face": "(0 1 1)", "termination": "half a plane of N, with half a plane of N at 0.30 Å and Ca at 0.47 Å beneath it as cut"}, "method": {"name": "r²SCAN on a slab", "program": "dft"}, "notes": ["The cut isn't flat, but goes round some atoms.", "The slab is bare and stoichiometric. A learned potential (PET-OMat) chose its cut and starting positions, from which r²SCAN relaxed it, with its middle held.", "The remaining notes are on the crystal's structure and ground state.", "A real form can lie above another if it is made at high pressure or temperature. DFT can also misrank two forms, as r²SCAN puts rutile above anatase, and hcp Co above bcc.", "The gap in r²SCAN is typically 20 to 30% too narrow, by our tests."], "caution": "Some of these results are doubtful; see the notes after them.", "values": {"surface_energy_J_per_m2": null, "ionisation_energy_eV": null, "electron_affinity_eV": null}, "structure": {"cell": {"a": 5.121, "b": 10.196, "c": 14.788}, "sites": [["Ca", "8c", 0.1521, 0.2257, 0.1875], ["Ca", "8c", 0.241, 0.509, 0.5651], ["Si", "8c", 0.1837, 0.23, 0.4373], ["Si", "8c", 0.2272, 0.5163, 0.812], ["N", "8c", 0.0949, 0.5232, 0.2156], ["N", "8c", 0.1486, 0.7231, 0.0354], ["N", "8c", 0.1953, 0.5732, 0.4091], ["N", "8c", 0.2234, 0.1799, 0.8382]], "relaxed_in": "r²SCAN", "starting_structure": "a measured one from the Crystallography Open Database", "slab": {"atoms": 192, "thickness_A": 25.2, "surface_cell": {"a": 5.12, "b": 17.96, "gamma": 90.0}}}, "ground_state": {"method": "r²SCAN", "program": "dft", "energy_above_hull_meV_per_atom": 14, "magnetic_order": "none"}, "notes_on_the_results": {"notes": ["More than 3.5 Å below the face, neighbouring atoms move 1.5 Å against each other as the slab relaxes, so it may no longer be a piece of this crystal. So its figures are unreliable, and none is given as a value.", "The cut breaks 19.6 Ca–N (2.41 to 2.81 Å) and 4.3 Si–N (1.74 to 1.76 Å) bonds per nm², besides 4.3 Ca–N (3.08 to 3.10 Å) contacts, for the two new faces together.", "The remaining notes are on the crystal's structure and ground state.", "The crystal lies 14 meV per atom above another structure of this formula, one from our own calculations in space group P2_12_12_1."], "on_the_method": {"known_error": "None applies, since it gives no value."}}, "run_times": {"this_property": ["The learned potential PET-OMat, first guess at the structure, which DFT may not use (64 atoms): 13 s on 4 vCPUs (AMD EPYC).", "The learned potential PET-OMat, screening and relaxations of candidate slabs, 4 runs: from 5.1 min (at most 128 atoms, 1 face) to 31 min (at most 200 atoms, 7 faces) on 16 vCPUs (AMD EPYC), summing to 56 min.", "r²SCAN relaxation in a fixed cell, 7 runs (cell with vacuum): from 32 s (64 atoms, 8 k-points, 6 steps) to 6.5 min (192 atoms, 10 k-points, 10 steps) on 16 vCPUs (AMD EPYC), summing to 18 min.", "r²SCAN single point, 15 runs: from 13 s (64 atoms, 6 k-points, cell with vacuum) to 11 min (192 atoms, 44 k-points, cell with vacuum) on 16 vCPUs (AMD EPYC), summing to 32 min.", "r²SCAN single point with band energies, 2 runs (cell with vacuum): 1.8 min (128 atoms, 8 k-points, bands at 18 k-points) and 8.3 min (192 atoms, 12 k-points, bands at 22 k-points) on 16 vCPUs (AMD EPYC).", "r²SCAN single point with band energies (64 atoms, 8 k-points, bands at 1 k-point): 22 s on 4 vCPUs (AMD EPYC).", "HSE06 single point with band energies (64 atoms, 8 k-points, bands at 1 k-point): 35 s on 32 vCPUs (AMD EPYC).", "HSE06 single point (64 atoms, 6 k-points, cell with vacuum): 73 s on 16 vCPUs (AMD EPYC).", "Together these used 32 vCPU-hours.", "These runs were for 4 cuts of its faces together."]}}